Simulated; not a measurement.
{"formula": "HfRuAl", "space_group": "P-62m", "property": "electric field gradients and quadrupole couplings", "method": {"name": "r²SCAN", "program": "dft", "known_error": "In our tests on 74 crystals, 83 quadrupole couplings of various elements lay typically 10% from the measured ones, and within 25% four times in five, though small ones can be far off."}, "notes": ["The gradients are for atoms at rest. Vzz is the tensor's principal value of largest size. A coupling is the size of eQVzz/h, for the isotope's tabulated quadrupole moment Q (Stone, IAEA, INDC(NDS)-0833, 2021). A site's number counts its element's sites in the structure's order.", "Spin–orbit coupling is left out, which can move the gradients at and beside Hf. In our tests it moved some heavy elements' by next to nothing, and Bi's in Bi₂Se₃ by over half."], "caution": "Some of these results are doubtful; see the notes after them.", "values": {"sites": {"Hf": {"Vzz_1e21_V_per_m2": 9.54, "asymmetry": 0.02, "isotope": "177Hf", "quadrupole_coupling_size_MHz": 778, "highest_NQR_line_MHz": 167}, "Ru1": {"Vzz_1e21_V_per_m2": 12.6, "asymmetry": 0.0, "isotope": "101Ru", "quadrupole_coupling_size_MHz": 140, "highest_NQR_line_MHz": 41.9}, "Ru2": {"Vzz_1e21_V_per_m2": 6.66, "asymmetry": 0.0, "isotope": "101Ru", "quadrupole_coupling_size_MHz": 74.1, "highest_NQR_line_MHz": 22.2}, "Al": {"Vzz_1e21_V_per_m2": 1.36, "asymmetry": 0.81, "Vzz_axis": "along c", "isotope": "27Al", "quadrupole_coupling_size_MHz": 4.81, "highest_NQR_line_MHz": 1.31}}}, "structure": {"cell": {"a": 7.288, "c": 3.255}, "sites": [["Hf", "3f", 0.3949, 0, 0], ["Ru", "1a", 0, 0, 0], ["Ru", "2d", "1/3", "2/3", 0.5], ["Al", "3g", 0.7309, 0, 0.5]], "relaxed_in": "r²SCAN", "starting_structure": "a calculated one from the Alexandria database"}, "ground_state": {"method": "r²SCAN", "program": "dft", "energy_above_hull_meV_per_atom": 89, "magnetic_order": "none"}, "notes_on_the_results": {"notes": ["By Löwdin's projections, Al's p orbital along the axis of Vzz holds 0.72 electrons, and the two across it 0.79 each on average. These counts move charge from anions to cations, so they compare only between sites with like neighbours, and to about 0.03 electron. In our tests an imbalance of under 0.2 electron followed the gradient poorly.", "At Hf, Ru1 and Ru2, a coarser mesh of k-points may change the gradient by up to a quarter, or by 0.04 × 10²¹ V/m² where it is small.", "Where the asymmetry is near 1, Vzz's sign and axis say little."]}, "run_times": {"this_property": ["r²SCAN single point with electric field gradients (9 atoms, 3,025 k-points): 15 s on 16 vCPUs (AMD EPYC).", "r²SCAN single point with electric field gradients (9 atoms, 1,620 k-points): 71 s on 4 vCPUs (Intel Xeon).", "r²SCAN single point (9 atoms, 735 k-points): 26 s on 4 vCPUs (Intel Xeon).", "Together these used 10 vCPU-minutes."]}}